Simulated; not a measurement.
{"formula": "WB", "space_group": "I4_1/amd", "property": "relaxed structure and ground state", "method": {"name": "revPBE", "program": "dft", "in_general": "The crystal is relaxed with density functional theory in a plane-wave PAW code, using revPBE, a GGA functional, with spin. DFT starts from a learned potential's guess (PET-MAD or PET-OMat) where that lies near the starting structure, and from the starting structure too where the guess goes far. A few collinear magnetic orders are tried wherever a moment survives, and the relaxation keeps the starting symmetry unless such an order lowers it. All this is at 0 K, for perfectly ordered crystals, without zero-point energy, spin–orbit coupling, a Hubbard U or long-range dispersion forces."}, "structure": {"origin_choice": 2, "cell": {"a": 3.153, "c": 17.029}, "sites": [["W", "8e", 0, 0.25, 0.0719], ["B", "8e", 0, 0.25, 0.2188]], "relaxed_in": "revPBE", "starting_structure": "a measured one from the Crystallography Open Database", "before_relaxation": {"space_group": "I4_1/amd", "origin_choice": 2, "cell": {"a": 3.115, "c": 16.93}, "sites": [["W", "8e", 0, 0.25, 0.072], ["B", "8e", 0, 0.25, 0.227]]}}, "values": {"volume_Å3_per_atom": 10.58, "density_g_per_cm3": 15.28, "formation_energy_eV_per_atom": -0.365, "band_gap_eV": 0.0, "magnetic_order": "none"}, "measured": ["Measured at an unlisted temperature: a = 3.115 Å and c = 16.930 Å (Wyckoff, Crystal Structures, volume 1, 1963; COD 9008954). The relaxed volume is 3.0% larger. In the measured cell, the relaxed fractional coordinates put every atom within 0.14 Å of its measured place. One B atom's 2 nearest B in the measured crystal lie at a mean of 1.74 Å, and in the relaxed one the same atoms lie at a mean of 1.90 Å. Either the calculation or the measurement may be at fault, since published coordinates are often much less sure than the cell."], "notes_on_the_results": {"notes": ["Relaxed WB: space group I4_1/amd, 8 atoms in the primitive cell, 10.58 Å³ per atom, 15.28 g/cm³", "Neighbours: W has 7 B (4 at 2.33, 2 at 2.36 and 1 at 2.50 Å) and 10 W (4 at 2.87, 2 at 2.91 and 4 at 3.15 Å). B has 2 B at 1.90 Å (112° apart) and 7 W (4 at 2.33, 2 at 2.36 and 1 at 2.50 Å).", "Formation energy: −0.365 eV per atom, from bcc W (space group Im-3m) and α-rhombohedral B (space group R-3m).", "Magnetism: no moments. No lower state came from starting with parallel spins.", "Band gap (revPBE): none, so it is a metal. The density of states at the Fermi level, averaged over about 0.1 eV, is 0.31 per eV per atom."]}, "run_times": {"this_calculation": ["revPBE single point, 5 runs (8 atoms): from 6 s (100 k-points, spin-polarised) to 10 s (1,024 k-points) on 4 vCPUs (Intel Xeon), summing to 38 s.", "revPBE relaxation (8 atoms, 576 k-points, 6 steps): 14 s on 4 vCPUs (Intel Xeon).", "revPBE single point with band energies (8 atoms, 675 k-points, bands at 255 k-points): 17 s on 4 vCPUs (Intel Xeon).", "Together these used 4.6 vCPU-minutes."]}}